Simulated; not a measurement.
{"formula": "AgCr4SnSe8", "space_group": "F-43m", "property": "Mössbauer parameters", "of": {"nucleus": "119Sn"}, "method": {"name": "r²SCAN", "program": "dft", "known_error": "In our tests its isomer shifts missed 27 measured ones by 0.12 mm/s on average, and its splittings were typically a quarter off, and too large for tin(II)."}, "notes": ["The parameters are for atoms at rest. Velocities are for the γ ray of 23.87 keV.", "The hyperfine field rests on the calculated magnetic order, leaves out its orbital and dipolar parts, and isn't given as a value. At Sb in Pd₂MnSb it was 15% too large (Phys. Rev. C 13, OSTI 7362589).", "The isomer shift is against CaSnO₃ or SnO₂, from the density at the nucleus by a straight line that is fitted to the measured shifts of 27 sites. How well it ranks similar crystals hasn't been tested.", "The values leave out spin–orbit coupling.", "The remaining notes are on the crystal's structure and ground state.", "Without a U, r²SCAN can turn an insulating sulfide or selenide with moments into a metal, as r²SCAN did GaV₄S₈ in our tests, though most such metals had no gap in HSE06 either.", "r²SCAN can give a metal moments that are too large, or that the real one lacks, and can choose the wrong order."], "values": {"sites": {"Sn": {"isomer_shift_mm_per_s": 2.71, "quadrupole_splitting_mm_per_s": 0, "contact_hyperfine_field_T": null}}}, "structure": {"cell": {"a": 10.845}, "sites": [["Ag", "4a", 0, 0, 0], ["Cr", "16e", 0.6296, 0.6296, 0.6296], ["Sn", "4c", 0.25, 0.25, 0.25], ["Se", "16e", 0.3917, 0.3917, 0.3917], ["Se", "16e", 0.8612, 0.8612, 0.8612]], "relaxed_in": "r²SCAN", "starting_structure": "a guess, made by putting other elements into another crystal's structure, and relaxing or resizing it with learned potentials"}, "ground_state": {"method": "r²SCAN", "program": "dft", "energy_above_hull_meV_per_atom": 5, "magnetic_order": "ferromagnetic"}, "notes_on_the_results": {"notes": ["At Sn the calculation gives a contact hyperfine field of −71.5 T, counted as positive along the crystal's net spin moment.", "By Löwdin's projections, Sn's valence shell holds 1.58 s and 1.87 p electrons. These counts move charge from anions to cations, so they compare only between sites with like neighbours, and to about 0.03 electron. In a few test crystals an s electron was worth about +3.6 mm/s of shift, and a p electron −0.4."]}, "run_times": {"this_property": ["r²SCAN single point with electric field gradients, 2 runs (14 atoms, spin-polarised): 43 s (7×7×7 k-mesh) and 90 s (9×9×9 k-mesh) on 16 vCPUs (AMD EPYC).", "r²SCAN single point (14 atoms, 8×8×8 k-mesh, spin-polarised): 43 s on 16 vCPUs (AMD EPYC).", "Together these used 47 vCPU-minutes."]}}